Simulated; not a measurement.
{"material": "amorphous SiO₂/largely crystalline HfO₂ with an oxide layer of 75% Ge and 25% Ca", "family": "dipole layers between amorphous silica and largely crystalline hafnia", "design": {"dopant": "Ge", "codopant": "Ca", "share": 25}, "added_cations_1e14_per_cm2": {"Ca": 1.81, "Ge": 5.44}, "method": "Learned potentials made this structure. NEP89 quenched the two films, and PET-MAD relaxed them, and then, with every mass set to 25 u, melted the middle of the stack at 5000 K, held it at 3200 K for 4.5 ps, cooled it to 1400 K in 9 ps and then to 100 K, and relaxed it. r²SCAN at 500 eV (PAW, Γ point, dipole correction) then relaxed it for up to 12 steps, towards 0.12 eV/Å. Atoms tagged 0 stayed where the potentials put them, and those tagged 2 moved as one body. The undoped stacks' and crystalline oxides' values were calculated beforehand in the DFT code, with the same PAW files. A threshold shift is the vacuum step of a blank, which is the same stack with a layer of HfO₂, less this stack's.", "check_against_measurements": "This method missed its check: for six elements, differences between mean shifts were 0.32 V off, where 0.25 was allowed and predicting no change gives 0.44. That supports a large change's direction, and not its size. The other quantities are unchecked. No measured shift was compared for Ca. No measured shift was compared for Ge.", "limits": "There is no silicon channel, gate metal or fixed charge, and the layer was put at the interface by hand. The potentials have no explicit long-range electrostatics. PET-MAD's energies favour large dipoles more than r²SCAN's do, so it probably exaggerates differences between layers. The slab's free faces can set its gap. The melt's height is fixed by an assumed volume for each oxide, which the added thickness mostly repeats.", "note": "This is one small glass. Its step scatters from glass to glass by 0.6 to 1.2 V, depending on the layer, so only the mean of many is a prediction. A state's shares are as the DFT code divides it among the atoms, and another division would give other shares.", "zero_of_the_shifts": "The blank only adds HfO₂ to HfO₂, which should shift nothing, yet its vacuum step lies 0.26 ± 0.05 V from that of the stack with no layer, for an unknown cause. So the zero of these shifts is unsure by about that much, and those from the blank were mostly more negative than the measured ones. This layer's mean shift is negative from the blank and positive from the stack with no layer, so the calculation doesn't show which way it moves a threshold.", "threshold_shift_of_all_cells_V": {"mean": -0.26, "standard_error": 0.087, "cells": 128, "mean_from_the_stack_with_no_layer": 0.005}, "r2SCAN": {"vacuum_step_hafnia_less_silica_eV": -1.85, "slab_gap_eV": 3.914, "highest_filled_state_shares": {"Si": 0.01, "O": 0.96, "Hf": 0.01, "Ca": 0.0, "Ge": 0.02}, "lowest_empty_state_shares": {"Si": 0.01, "O": 0.54, "Hf": 0.22, "Ca": 0.02, "Ge": 0.22}, "threshold_shift_V": -0.455, "largest_force_left_eV_per_angstrom": 0.101, "dopants": {"Ca": {"effective_coordination_number": 5.95, "oxygen_bond_angstrom": 2.408, "share_of_its_oxygens_on_Si": 0.23, "share_of_its_oxygens_on_Hf": 1.0}, "Ge": {"effective_coordination_number": 3.96, "oxygen_bond_angstrom": 1.756, "share_of_its_oxygens_on_Si": 0.36, "share_of_its_oxygens_on_Hf": 0.68}}, "Si_O_Si_bridges": 40, "oxygens_on_one_Si": 16, "O_O_bonds": 0}, "structure_from_the_learned_potentials": {"cell_angstrom": [10.5, 10.5, 29.0], "elements": "Si O Si Si Si O O Si O O Si O O O O O Si O Si O O O O Si O Si Si O O O O Si O O O Si Si Si O O O Si Si Si Si O Si O O O O O O Si O O Si O O O O O O O O O Si O O Si O O Hf Hf O O O O Hf O Hf O O O O O O O Hf O O O O Hf Hf O O O Hf Hf O O Hf Hf O O O Hf O O O O O O O Hf Hf O Hf O O O O O O O O Hf O Hf O Hf Hf O O Hf O Hf O Hf O Hf Hf O Ca O Ge Ge O O O O O Ge Ca O O O O Ge O O Ge O O Ge", "tags": "0001010000011000011101010110001101000011101101101010110000110100111010112122212111221112112122221221222122112211222122111122111212112112212211111111111111111111111111", "positions_angstrom": [[4.517, 4.554, 6.236], [3.075, 4.313, 6.93], [4.161, 9.939, 6.253], [5.485, 10.409, 11.309], [8.043, 7.101, 6.319], [1.529, 2.214, 13.72], [4.951, 3.144, 5.58], [3.866, 0.668, 8.734], [1.1, 3.578, 8.596], [8.564, 9.489, 8.685], [5.426, 1.963, 6.597], [6.722, 9.687, 10.534], [6.608, 3.77, 10.76], [9.339, 2.092, 8.324], [1.422, 2.11, 6.489], [8.844, 5.83, 5.722], [1.598, 0.598, 7.07], [4.781, 8.214, 14.605], [0.454, 1.36, 14.61], [4.419, 0.595, 10.257], [9.036, 8.365, 6.381], [2.019, 8.377, 15.762], [6.899, 2.22, 7.162], [5.575, 5.049, 10.959], [2.257, 0.732, 8.548], [3.908, 8.776, 13.362], [8.167, 10.293, 10.099], [7.51, 6.721, 7.817], [4.508, 1.939, 7.951], [8.569, 0.456, 6.428], [1.35, 0.418, 11.538], [0.103, 10.064, 12.197], [5.689, 4.797, 7.343], [1.899, 9.146, 18.841], [2.621, 10.382, 6.034], [6.006, 6.187, 8.115], [9.541, 4.578, 6.438], [8.461, 1.982, 6.943], [3.021, 10.017, 13.965], [5.935, 6.077, 9.739], [4.716, 9.23, 12.067], [9.264, 9.726, 7.218], [1.395, 7.165, 12.791], [0.337, 3.882, 16.165], [1.624, 3.633, 7.043], [7.817, 1.403, 10.233], [7.948, 2.846, 10.988], [5.227, 0.574, 5.782], [2.962, 7.584, 12.867], [0.638, 4.596, 6.179], [1.014, 6.61, 14.268], [5.017, 7.252, 7.395], [7.007, 1.282, 15.088], [2.485, 9.889, 15.512], [9.304, 4.631, 8.072], [4.519, 5.859, 5.245], [5.155, 7.275, 5.768], [0.322, 10.137, 7.262], [9.363, 10.017, 11.161], [10.164, 0.375, 13.573], [6.736, 7.377, 5.384], [4.135, 7.121, 17.221], [4.384, 8.617, 5.347], [4.37, 9.854, 7.893], [0.512, 8.533, 12.518], [9.352, 3.516, 10.45], [5.777, 5.166, 14.122], [8.979, 3.137, 5.921], [3.72, 2.268, 12.572], [10.008, 3.449, 8.957], [6.031, 0.9, 12.467], [5.799, 5.617, 12.519], [3.706, 2.814, 22.234], [2.022, 3.759, 19.103], [8.949, 1.404, 21.749], [3.708, 1.442, 23.709], [1.958, 3.932, 21.932], [0.037, 0.354, 19.67], [0.207, 2.818, 22.23], [7.041, 2.35, 20.082], [5.902, 0.536, 19.812], [3.647, 7.872, 20.172], [5.454, 1.404, 21.748], [3.704, 6.702, 23.68], [1.244, 0.418, 15.67], [10.494, 7.863, 19.976], [7.099, 8.603, 16.498], [1.961, 9.189, 21.92], [2.042, 6.928, 19.336], [4.058, 10.448, 20.021], [7.206, 4.263, 23.753], [9.626, 4.987, 16.118], [3.703, 4.26, 23.755], [0.209, 8.072, 22.201], [5.454, 5.41, 23.318], [8.954, 3.929, 21.938], [9.658, 9.158, 17.522], [3.712, 9.498, 23.739], [8.959, 0.148, 23.326], [7.792, 8.646, 18.331], [5.454, 3.93, 21.943], [0.208, 4.262, 23.747], [7.209, 8.069, 22.205], [2.675, 6.389, 15.771], [0.205, 6.702, 23.672], [5.452, 6.657, 21.726], [3.446, 2.613, 20.16], [7.729, 5.162, 16.966], [5.463, 9.187, 21.923], [1.958, 6.662, 21.722], [5.537, 1.296, 17.83], [1.3, 6.192, 11.438], [7.203, 1.444, 23.71], [0.21, 9.5, 23.739], [0.208, 1.443, 23.7], [9.029, 1.952, 19.47], [3.71, 8.07, 22.202], [7.203, 6.702, 23.681], [5.312, 7.052, 19.468], [1.81, 4.355, 15.531], [0.311, 2.765, 20.152], [8.771, 6.756, 17.981], [8.95, 6.659, 21.723], [7.213, 9.499, 23.744], [3.389, 5.4, 19.438], [1.526, 6.44, 17.393], [7.753, 10.341, 19.503], [1.958, 5.41, 23.311], [3.62, 3.483, 17.676], [7.203, 2.816, 22.236], [5.686, 8.911, 18.615], [5.107, 8.659, 16.534], [8.956, 5.41, 23.313], [2.309, 1.385, 18.094], [7.262, 7.556, 20.07], [5.461, 0.148, 23.327], [1.962, 1.406, 21.747], [3.363, 3.398, 14.285], [8.958, 9.187, 21.921], [1.962, 0.148, 23.325], [6.263, 5.746, 18.315], [2.28, 0.578, 19.863], [9.273, 5.866, 19.728], [0.682, 5.378, 19.712], [10.239, 7.371, 16.059], [4.344, 5.284, 14.941], [7.001, 1.865, 16.743], [3.754, 1.777, 17.177], [8.061, 2.663, 12.628], [6.967, 5.632, 15.098], [5.659, 3.479, 13.945], [3.978, 1.935, 15.497], [10.202, 2.552, 15.384], [6.677, 2.079, 13.545], [5.317, 3.826, 19.049], [3.723, 10.184, 16.571], [3.998, 4.749, 10.642], [2.765, 4.83, 13.082], [6.603, 3.521, 16.908], [2.414, 4.792, 11.425], [1.609, 3.254, 11.045], [8.464, 1.54, 17.581], [2.129, 1.9, 12.033], [0.665, 3.469, 17.668], [8.601, 4.208, 18.905], [0.174, 9.314, 18.893]]}, "structure_after_r2SCAN": {"cell_angstrom": [10.5, 10.5, 29.0], "elements": "Si O Si Si Si O O Si O O Si O O O O O Si O Si O O O O Si O Si Si O O O O Si O O O Si Si Si O O O Si Si Si Si O Si O O O O O O Si O O Si O O O O O O O O O Si O O Si O O Hf Hf O O O O Hf O Hf O O O O O O O Hf O O O O Hf Hf O O O Hf Hf O O Hf Hf O O O Hf O O O O O O O Hf Hf O Hf O O O O O O O O Hf O Hf O Hf Hf O O Hf O Hf O Hf O Hf Hf O Ca O Ge Ge O O O O O Ge Ca O O O O Ge O O Ge O O Ge", "tags": "0001010000011000011101010110001101000011101101101010110000110100111010112122212111221112112122221221222122112211222122111122111212112112212211111111111111111111111111", "positions_angstrom": [[4.517, 4.554, 6.236], [3.075, 4.313, 6.93], [4.161, 9.939, 6.253], [5.39, 10.111, 11.19], [8.043, 7.101, 6.319], [1.452, 1.637, 13.526], [4.951, 3.144, 5.58], [3.866, 0.668, 8.734], [1.1, 3.578, 8.596], [8.564, 9.489, 8.685], [5.426, 1.963, 6.597], [6.604, 9.484, 10.325], [6.632, 3.55, 10.6], [9.339, 2.092, 8.324], [1.422, 2.11, 6.489], [8.844, 5.83, 5.722], [1.598, 0.598, 7.07], [4.699, 7.714, 14.33], [0.414, 0.764, 14.441], [4.367, 0.468, 10.242], [9.036, 8.365, 6.381], [1.902, 7.781, 15.518], [6.899, 2.22, 7.162], [5.537, 4.764, 10.807], [2.257, 0.732, 8.548], [3.818, 8.284, 13.092], [8.085, 10.099, 10.102], [7.51, 6.721, 7.817], [4.508, 1.939, 7.951], [8.569, 0.456, 6.428], [1.243, -0.134, 11.347], [0.025, 9.504, 12.038], [5.689, 4.797, 7.343], [1.917, 8.385, 18.534], [2.621, 10.382, 6.034], [6.006, 6.187, 8.115], [9.541, 4.578, 6.438], [8.461, 1.982, 6.943], [2.861, 9.445, 13.739], [5.885, 5.946, 9.725], [4.602, 8.877, 11.835], [9.264, 9.726, 7.218], [1.354, 6.614, 12.487], [0.284, 3.266, 15.907], [1.624, 3.633, 7.043], [7.881, 1.21, 10.239], [7.971, 2.676, 10.934], [5.227, 0.574, 5.782], [2.913, 7.082, 12.536], [0.638, 4.596, 6.179], [0.992, 6.029, 13.956], [5.017, 7.252, 7.395], [7.091, 0.713, 14.838], [2.388, 9.282, 15.296], [9.304, 4.631, 8.072], [4.519, 5.859, 5.245], [5.155, 7.275, 5.768], [0.322, 10.137, 7.262], [9.172, 9.592, 11.182], [10.151, -0.283, 13.472], [6.736, 7.377, 5.384], [4.069, 6.521, 16.941], [4.384, 8.617, 5.347], [4.37, 9.854, 7.893], [0.422, 7.946, 12.213], [9.35, 3.436, 10.454], [5.686, 4.658, 13.946], [8.979, 3.137, 5.921], [3.658, 1.651, 12.441], [10.008, 3.449, 8.957], [6.058, 0.456, 12.378], [5.69, 5.225, 12.398], [3.714, 1.987, 21.947], [2.026, 2.964, 18.809], [8.957, 0.576, 21.462], [3.716, 0.614, 23.422], [1.967, 3.104, 21.645], [0.034, -0.465, 19.395], [0.215, 1.99, 21.943], [7.044, 1.572, 19.802], [5.887, -0.241, 19.517], [3.631, 7.084, 19.892], [5.462, 0.576, 21.461], [3.712, 5.874, 23.393], [1.224, -0.121, 15.533], [10.506, 7.086, 19.681], [7.069, 7.904, 16.229], [1.969, 8.361, 21.633], [2.038, 6.143, 19.03], [4.046, 9.664, 19.737], [7.214, 3.435, 23.466], [9.584, 4.366, 15.844], [3.711, 3.432, 23.468], [0.217, 7.244, 21.914], [5.462, 4.582, 23.031], [8.963, 3.102, 21.651], [9.648, 8.419, 17.232], [3.72, 8.67, 23.452], [8.967, -0.68, 23.039], [7.792, 7.92, 18.054], [5.462, 3.102, 21.656], [0.216, 3.435, 23.46], [7.217, 7.241, 21.918], [2.583, 5.802, 15.491], [0.214, 5.874, 23.385], [5.46, 5.829, 21.439], [3.485, 1.832, 19.882], [7.681, 4.483, 16.714], [5.472, 8.359, 21.636], [1.966, 5.834, 21.435], [5.558, 0.541, 17.537], [1.292, 5.595, 11.18], [7.212, 0.616, 23.423], [0.218, 8.672, 23.452], [0.216, 0.616, 23.413], [9.028, 1.102, 19.22], [3.718, 7.242, 21.915], [7.212, 5.875, 23.394], [5.31, 6.344, 19.185], [1.737, 3.756, 15.254], [0.328, 1.942, 19.855], [8.738, 6.038, 17.72], [8.958, 5.831, 21.436], [7.221, 8.671, 23.457], [3.361, 4.624, 19.097], [1.436, 5.788, 17.1], [7.775, 9.601, 19.246], [1.966, 4.582, 23.024], [3.639, 2.729, 17.38], [7.212, 1.988, 21.949], [5.694, 8.213, 18.354], [5.079, 8.029, 16.275], [8.964, 4.582, 23.026], [2.3, 0.714, 17.851], [7.258, 6.815, 19.79], [5.469, -0.68, 23.04], [1.97, 0.578, 21.46], [3.32, 2.807, 14.113], [8.967, 8.359, 21.634], [1.97, -0.68, 23.038], [6.197, 5.035, 18.019], [2.277, -0.195, 19.566], [9.289, 5.1, 19.433], [0.689, 4.597, 19.422], [10.113, 6.701, 15.707], [4.276, 4.739, 14.789], [7.027, 1.157, 16.52], [3.753, 1.027, 16.865], [8.027, 2.429, 12.563], [6.909, 5.072, 14.906], [5.586, 2.985, 13.748], [4.006, 1.265, 15.191], [10.107, 1.948, 15.157], [6.696, 1.652, 13.408], [5.312, 3.082, 18.774], [3.661, 9.552, 16.332], [4.009, 4.337, 10.403], [2.833, 4.245, 12.85], [6.622, 2.812, 16.659], [2.437, 4.228, 11.2], [1.63, 2.68, 10.852], [8.487, 0.769, 17.324], [2.08, 1.315, 11.856], [0.663, 2.804, 17.376], [8.565, 3.483, 18.633], [0.195, 8.52, 18.583]]}, "run_times": ["melt and quench of 2 cells with the learned potential PET-MAD, 64 runs (166 atoms): 2,285 to 4,811 s each on 4 vCPUs (AMD EPYC, Intel Xeon).", "r²SCAN relaxation, 128 runs (166 atoms): 95 to 694 s each on 16 vCPUs (AMD EPYC, Intel Xeon).", "HSE06 single point, 4 runs (166 atoms): 393 to 558 s each on 16 vCPUs (AMD EPYC)."]}